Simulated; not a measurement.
{"material": "amorphous Zr₂Al₂O₇", "defect": "Ge in place of Al", "method": "These results are calculated by density functional theory, in the hybrid HSE06 unless a key names another functional. The film is modelled by 6 periodic cells, with no surface, which were chosen from 8 for a low energy and a wide gap. First the learned potential PET-MAD-S 1.6 quenched them from the melt at about 60 K/ps, with springs to keep hot anions from pairing. r²SCAN then aged each by keeping whichever of over 100 local disturbances lowered it, and r²SCAN+rVV10 relaxed it to zero stress. Plain r²SCAN then relaxed its atoms once more. Each site is a random Al atom of a cell. The film only relaxes about the defect, and isn't melted or annealed with it, so an impurity that was there during growth may be bonded otherwise. Our plane-wave PAW DFT code relaxed each charge at fixed volume and spin, first in r²SCAN (500 eV) from distorted starts and from the neighbouring charges' structures, and then in HSE06 (450 eV) from the best of those, at Γ. Spin–orbit coupling and zero-point motion are left out. Charged cells have Kumagai and Oba's correction, and vertical levels that of Gake et al., both in our own code, with the film's dielectric constants from perturbation theory in r²SCAN, at Γ in one to three of its cells.", "known_error": "In our tests, mostly on vacancies, H and main-group guests in oxides and nitrides, a site's thermodynamic level in HSE06 moved by 0.05 eV in VASP at the same structures (root mean square), by 0.2 in a cell four times as large, and by 0.2 with 60% more starts, which moved a mean of six sites by 0.1. Most hardly moved, and a few by 1 eV or more. Those starts moved HSE06's vertical levels by 0.4 eV, and formation energies in both HSE06 and r²SCAN by 0.2, apart from two sites in Si₃N₄. Where we compared them, HSE06's gaps of such cells lay from about 1.5 eV under measured ones (SiO₂ and AlN) to about 1 over (Nb₂O₅), so whether a level near an edge is in a real film's gap isn't settled.", "check_against_measurements": "In HSE06, eleven vertical levels in amorphous oxides were 0.9 eV from measured absorption, photoemission and detrapping energies (root mean square), which misses our bar of 0.6, though an absorption also has the attraction that these leave out. The error in a change was 1.2 eV, against 2.1 for predicting none. HSE06's thermodynamic levels in two silicate glasses failed against redox potentials in melts: under 80% of pairs were in order, and changes were worse than predicting none. A melt compensates each charge and these cells don't, and the errors follow the defect's charge, by about 1 eV for each unit.", "definitions": "A level is the Fermi level at which two relaxed charges are equal in energy, whatever barrier lies between them. A vertical level keeps the atoms of its first charge, and has no attraction between electron and hole. Each method's edges are its own highest filled and lowest empty levels of the same cell with nothing added. They can be tail states, and they and the film's own traps can lie on the miscoordinated atoms that a fast quench leaves. U is the level at which a charge gains an electron less that at which it loses one. It is given only at sites where every carrier is on or beside the defect, and the spin on the Ge changes in both steps with no bond between anions made or broken, so its mean needn't be the difference of the mean levels. A carrier counts as spread if under about half of it lies in a sphere of 15 atoms' volume. So small a cell can't hold a shallow, hydrogen-like state. A state with no unpaired electron is spin-restricted. Each method has its own state of each charge, which is the lowest that it found, except that one with a spread carrier has to be 0.7 eV lower to count, and one with a carrier trapped elsewhere 0.5 eV. Charges that weren't tried can be lower, as the film itself can trap further carriers. A bond is any contact within 0.45 Å of the covalent radii's sum that no third atom bridges at over 80°. Formation energies have the Fermi level at the method's own valence edge, and exchange atoms with Ge and fcc Al. They leave out what the glass itself gained, where undoing the defect shows a gain. If the Ge held all the change, its formal valence would be the charge plus 3. An atom's spin or share is that in its Voronoi cell.", "charges_tried": ["+1", "0", "−1"], "site": "3 of 6", "place_angstrom": [9.58, 0.92, 4.0], "bonds_of_the_Al_that_was_there_in_r2scan": "O at 1.73, O at 1.76, O at 1.83, O at 1.84, O at 1.97 Å", "the_host_cells_atoms_by_number_of_bonds_in_r2scan": {"Al": {"4": 6, "5": 11, "6": 3}, "O": {"2": 1, "3": 41, "4": 27, "5": 1}, "Zr": {"6": 5, "7": 9, "8": 6}}, "structure_before_relaxing_made_from_the_r2scan_host": {"lattice_angstrom": [[10.714, -0.112, -0.117], [-0.111, 10.955, 0.181], [-0.117, 0.184, 10.579]], "positions_angstrom": {"Al1": [8.22, 5.97, 4.53], "Al2": [-0.12, 9.54, 8.45], "Al3": [1.67, 11.92, 8.99], "Al4": [3.03, 5.37, 9.95], "Al5": [2.36, 6.04, 5.57], "Al6": [3.88, 1.42, 3.73], "Al7": [2.24, 8.37, 7.06], "Al8": [3.09, 9.42, 4.25], "Al9": [5.32, 5.04, 1.35], "Al10": [0.44, 10.5, 5.94], "Al11": [8.19, 6.18, 1.5], "Al12": [6.21, 10.92, 4.42], "Al13": [10.07, 7.25, 6.2], "Al14": [9.05, 4.87, 7.51], "Al15": [2.43, 8.72, 9.98], "Al16": [0.48, 9.7, 2.77], "Al17": [6.4, 0.67, 9.99], "Al18": [8.04, 8.99, 10.18], "Al19": [10.27, 1.46, 7.39], "O20": [3.46, 7.43, 6.14], "O21": [1.35, 4.75, 6.34], "O22": [5.18, 2.95, 7.46], "O23": [4.55, 4.38, 10.53], "O24": [7.58, 3.0, 1.59], "O25": [10.49, 10.19, 4.18], "O26": [0.03, 1.33, 9.42], "O27": [7.52, 8.66, 8.51], "O28": [3.18, 10.85, 3.2], "O29": [9.52, 5.05, 0.88], "O30": [9.71, 9.64, 9.77], "O31": [1.08, 7.31, 6.11], "O32": [3.54, 7.08, 9.63], "O33": [7.69, 10.77, 10.78], "O34": [8.66, 0.64, 7.5], "O35": [5.28, 4.23, 2.88], "O36": [8.04, 10.95, 4.48], "O37": [4.25, 8.09, 3.63], "O38": [9.62, 4.55, 9.16], "O39": [3.62, 9.01, 1.01], "O40": [9.45, 2.41, 0.06], "O41": [1.24, 5.3, 9.75], "O42": [9.86, 9.13, 6.68], "O43": [9.32, 5.28, 5.77], "O44": [4.66, 10.03, 5.07], "O45": [3.22, 2.28, 2.34], "O46": [9.79, 1.19, 2.27], "O47": [10.56, 1.17, 5.52], "O48": [6.85, 3.41, 5.56], "O49": [5.54, 9.14, 7.09], "O50": [0.85, 3.25, 1.36], "O51": [8.86, 7.26, 0.18], "O52": [2.43, 5.87, 3.78], "O53": [8.99, 2.66, 4.07], "O54": [9.31, 3.02, 7.04], "O55": [4.94, 0.8, 0.14], "O56": [1.74, 8.62, 3.27], "O57": [7.41, 7.53, 2.46], "O58": [2.77, 5.2, 1.28], "O59": [2.07, 10.51, 10.01], "O60": [8.18, 5.06, 3.06], "O61": [6.55, 6.13, 5.12], "O62": [6.73, 2.38, 9.48], "O63": [6.9, 5.35, 0.56], "O64": [1.14, 8.31, 8.6], "O65": [1.11, 2.54, 7.71], "O66": [3.78, 1.5, 5.49], "O67": [9.22, 7.45, 4.58], "O68": [6.28, -2.27, 10.36], "O69": [6.42, 0.61, 5.99], "O70": [7.17, 8.8, 5.33], "O71": [0.19, 4.42, 3.54], "O72": [3.35, 1.3, 7.99], "O73": [9.58, 9.36, 1.94], "O74": [1.88, 2.93, 4.71], "O75": [3.47, 9.21, 8.28], "O76": [1.38, 7.54, 0.54], "O77": [9.65, 6.64, 7.86], "O78": [4.77, 6.65, 1.66], "O79": [1.06, -0.05, 1.41], "O80": [2.39, 2.13, 10.19], "O81": [5.61, 6.62, 7.51], "O82": [6.43, 9.87, 2.97], "O83": [0.66, 10.96, 7.73], "O84": [7.36, 4.45, 8.02], "O85": [3.86, 4.81, 5.86], "O86": [3.2, 4.16, 8.53], "O87": [5.94, 11.2, 8.5], "O88": [2.13, 9.81, 5.86], "O89": [5.67, 1.46, 3.52], "Zr90": [3.04, 0.32, 0.98], "Zr91": [10.71, 3.5, 5.26], "Zr92": [9.77, 0.45, 11.0], "Zr93": [5.72, 4.83, 6.61], "Zr94": [4.5, 0.0, 6.83], "Zr95": [7.2, 2.18, 7.24], "Zr96": [2.76, 7.1, 2.16], "Zr97": [7.54, 9.91, 7.02], "Zr98": [5.23, 8.06, 8.8], "Zr99": [9.63, 3.32, 2.13], "Zr100": [2.14, 3.94, 2.8], "Zr101": [8.36, 9.04, 3.54], "Zr102": [10.45, 6.58, 9.86], "Zr103": [5.53, 8.5, 1.83], "Zr104": [5.37, 7.84, 5.46], "Zr105": [7.83, 4.01, 10.19], "Zr106": [4.36, 2.7, 9.4], "Zr107": [0.49, 3.38, 9.95], "Zr108": [6.79, 3.18, 3.46], "Zr109": [2.87, 3.12, 6.61], "Ge110": [9.58, 0.92, 4.0]}}, "gap_in_hse06_ev": 5.06, "gap_in_r2scan_ev": 3.94, "levels": [{"charges": "+1/0", "above_valence_edge_in_hse06_ev": 4.51, "below_conduction_edge_in_hse06_ev": 0.55, "above_valence_edge_in_r2scan_ev": 3.61}, {"charges": "0/−1", "above_valence_edge_in_hse06_ev": 3.62, "below_conduction_edge_in_hse06_ev": 1.44, "above_valence_edge_in_r2scan_ev": 2.86}, {"charges": "+1/−1", "above_valence_edge_in_hse06_ev": 4.07, "below_conduction_edge_in_hse06_ev": 1.0, "above_valence_edge_in_r2scan_ev": 3.24}], "vertical_levels": [{"from_charge": "0", "to_charge": "+1", "above_valence_edge_in_hse06_ev": 2.52, "below_conduction_edge_in_hse06_ev": 2.55}, {"from_charge": "0", "to_charge": "−1", "above_valence_edge_in_hse06_ev": 5.09, "below_conduction_edge_in_hse06_ev": -0.03, "notes_on_hse06": ["Here it lies within the conduction band."]}, {"from_charge": "−1", "to_charge": "0", "above_valence_edge_in_hse06_ev": 1.87, "below_conduction_edge_in_hse06_ev": 3.2}], "u_by_charge_in_hse06_ev": {"0": -0.89}, "states_in_hse06": [{"charge": "+1", "unpaired_electrons": 0, "lowest_of_the_charges_tried_at_fermi_levels": "below 4.07 eV", "formation_energy_in_r2scan_ev": 2.28, "correction_included_in_hse06_ev": 0.19, "bonds_of_the_added_Ge": "O at 1.72, O at 1.75, O at 1.82, O at 1.83, O at 1.97 Å", "unpaired_electrons_tried_in_either_method": [0], "starts": {"HSE06": 1, "r²SCAN": 7}, "largest_force_ev_per_angstrom": 0.043}, {"charge": "0", "unpaired_electrons": 1, "carriers": "on or beside the defect", "formation_energy_in_r2scan_ev": 5.9, "bonds_of_the_added_Ge": "O at 1.79, O at 1.81, O at 1.91, O at 1.94, O at 2.03 Å", "atoms_with_most_spin": [{"atom": "Ge110", "spin": 0.36}, {"atom": "O46", "spin": 0.11, "from_the_added_atom_angstrom": 1.8, "bonds": "Ge at 1.81, Zr at 2.01, Zr at 2.22 Å"}, {"atom": "O53", "spin": 0.1, "from_the_added_atom_angstrom": 1.9, "bonds": "Ge at 1.91, Zr at 2.17, Zr at 2.25, Zr at 2.29 Å"}, {"atom": "O47", "spin": 0.1, "from_the_added_atom_angstrom": 1.9, "bonds": "Al at 1.86, Al at 1.86, Ge at 1.94, Zr at 2.38 Å"}], "unpaired_electrons_tried_in_either_method": [1], "starts": {"HSE06": 1, "r²SCAN": 11}, "largest_force_ev_per_angstrom": 0.018, "relaxed_positions_of_atoms_that_moved_over_0.15_angstrom": {"O46": [9.42, 1.13, 2.11], "O70": [7.12, 8.95, 5.29], "Ge110": [9.72, 1.01, 3.89]}}, {"charge": "−1", "unpaired_electrons": 0, "carriers": "on or beside the defect", "lowest_of_the_charges_tried_at_fermi_levels": "above 4.07 eV", "formation_energy_in_r2scan_ev": 8.75, "correction_included_in_hse06_ev": 0.0, "bonds_of_the_added_Ge": "O at 1.82, O at 1.86, O at 2.02, O at 2.18, O at 2.19 Å", "other_minima": [{"uncorrected_energy_over_this_in_hse06_ev": 1.02, "unpaired_electrons": 2, "carriers": "some trapped elsewhere in the film"}], "unpaired_electrons_tried_in_either_method": [0, 2], "starts": {"HSE06": 3, "r²SCAN": 19}, "largest_force_ev_per_angstrom": 0.011, "relaxed_positions_of_atoms_that_moved_over_0.15_angstrom": {"Al6": [3.62, 1.59, 3.85], "O21": [1.33, 4.53, 6.14], "O24": [7.51, 3.12, 1.54], "O28": [3.04, 10.94, 3.32], "O36": [8.17, 11.08, 4.45], "O46": [9.23, 1.12, 2.02], "O47": [10.67, 1.16, 5.75], "O53": [8.75, 2.92, 4.02], "O60": [8.21, 5.21, 2.99], "O66": [3.78, 1.43, 5.65], "O70": [7.14, 8.96, 5.3], "O74": [2.23, 2.81, 4.51], "O79": [1.0, 0.08, 1.48], "O89": [5.53, 1.51, 3.61], "Zr91": [10.63, 3.27, 5.09], "Ge110": [9.82, 1.03, 3.74]}}]}